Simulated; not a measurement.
{"material": "amorphous Nb₂O₅", "defect": "Sb in place of Nb", "method": "These results are calculated by density functional theory, in the hybrid HSE06 unless a key names another functional. The film is modelled by 6 periodic cells, with no surface, which were chosen from 8 for a low energy and a wide gap. First the learned potential PET-MAD-S 1.6 quenched them from the melt at about 60 K/ps, with springs to keep hot anions from pairing. r²SCAN then aged each by keeping whichever of over 100 local disturbances lowered it, and r²SCAN+rVV10 relaxed it to zero stress. Plain r²SCAN then relaxed its atoms once more. Each site is a random Nb atom of a cell. The film only relaxes about the defect, and isn't melted or annealed with it, so an impurity that was there during growth may be bonded otherwise. Our plane-wave PAW DFT code relaxed each charge at fixed volume and spin, first in r²SCAN (500 eV) from distorted starts and from the neighbouring charges' structures, and then in HSE06 (450 eV) from the best of those, at Γ. Spin–orbit coupling and zero-point motion are left out. Charged cells have Kumagai and Oba's correction, and vertical levels that of Gake et al., both in our own code, with the film's dielectric constants from perturbation theory in r²SCAN, at Γ in one to three of its cells.", "known_error": "In our tests, mostly on vacancies, H and main-group guests in oxides and nitrides, a site's thermodynamic level in HSE06 moved by 0.05 eV in VASP at the same structures (root mean square), by 0.2 in a cell four times as large, and by 0.2 with 60% more starts, which moved a mean of six sites by 0.1. Most hardly moved, and a few by 1 eV or more. Those starts moved HSE06's vertical levels by 0.4 eV, and formation energies in both HSE06 and r²SCAN by 0.2, apart from two sites in Si₃N₄. Where we compared them, HSE06's gaps of such cells lay from about 1.5 eV under measured ones (SiO₂ and AlN) to about 1 over (Nb₂O₅), so whether a level near an edge is in a real film's gap isn't settled.", "check_against_measurements": "In HSE06, eleven vertical levels in amorphous oxides were 0.9 eV from measured absorption, photoemission and detrapping energies (root mean square), which misses our bar of 0.6, though an absorption also has the attraction that these leave out. The error in a change was 1.2 eV, against 2.1 for predicting none. HSE06's thermodynamic levels in two silicate glasses failed against redox potentials in melts: under 80% of pairs were in order, and changes were worse than predicting none. A melt compensates each charge and these cells don't, and the errors follow the defect's charge, by about 1 eV for each unit.", "warnings": ["Some of these results are doubtful; see the notes after them."], "definitions": "A level is the Fermi level at which two relaxed charges are equal in energy, whatever barrier lies between them. A vertical level keeps the atoms of its first charge, and has no attraction between electron and hole. Each method's edges are its own highest filled and lowest empty levels of the same cell with nothing added. They can be tail states, and they and the film's own traps can lie on the miscoordinated atoms that a fast quench leaves. U is the level at which a charge gains an electron less that at which it loses one. It is given only at sites where every carrier is on or beside the defect, and the spin on the Sb changes in both steps with no bond between anions made or broken, so its mean needn't be the difference of the mean levels. A carrier counts as spread if under about half of it lies in a sphere of 15 atoms' volume. So small a cell can't hold a shallow, hydrogen-like state. A state with no unpaired electron is spin-restricted. Each method has its own state of each charge, which is the lowest that it found, except that one with a spread carrier has to be 0.7 eV lower to count, and one with a carrier trapped elsewhere 0.5 eV. Charges that weren't tried can be lower, as the film itself can trap further carriers. A bond is any contact within 0.45 Å of the covalent radii's sum that no third atom bridges at over 80°. Formation energies have the Fermi level at the method's own valence edge, and exchange atoms with rhombohedral Sb and bcc Nb. They leave out what the glass itself gained, where undoing the defect shows a gain. If the Sb held all the change, its formal valence would be the charge plus 5. An atom's spin or share is that in its Voronoi cell.", "charges_tried": ["+1", "0", "−1", "−2"], "site": "4 of 6", "place_angstrom": [3.64, 6.84, 0.79], "bonds_of_the_Nb_that_was_there_in_r2scan": "O at 1.83, O at 1.85, O at 1.87, O at 2.07, O at 2.20, O at 2.22 Å", "the_host_cells_atoms_by_number_of_bonds_in_r2scan": {"Nb": {"5": 10, "6": 20}, "O": {"2": 56, "3": 18, "4": 1}}, "structure_before_relaxing_made_from_the_r2scan_host": {"lattice_angstrom": [[11.146, -0.055, -0.08], [-0.055, 11.798, -0.099], [-0.082, -0.099, 11.873]], "positions_angstrom": {"Nb1": [10.47, 2.58, 9.52], "Nb2": [3.68, 3.13, -0.03], "Nb3": [6.65, 0.6, 6.44], "Nb4": [0.26, 9.41, 7.47], "Nb5": [9.34, 5.57, 2.59], "Nb6": [10.39, 7.79, 9.98], "Nb7": [5.37, 7.51, 9.48], "Nb8": [9.34, 8.76, 0.7], "Nb9": [3.93, 10.33, 2.14], "Nb10": [6.55, 10.57, 11.23], "Nb11": [3.1, 10.38, 9.17], "Nb12": [10.72, 11.57, 2.55], "Nb13": [5.12, 1.11, 9.78], "Nb14": [1.64, 2.27, 4.47], "Nb15": [2.14, 8.48, 4.59], "Nb16": [8.11, 5.39, 8.42], "Nb17": [1.86, 1.75, 8.07], "Nb18": [5.87, 4.78, 1.79], "Nb19": [5.63, 8.73, 5.91], "Nb20": [1.47, 5.82, 3.43], "Nb21": [4.78, 4.15, 8.22], "Nb22": [1.7, 0.52, 11.79], "Nb23": [6.46, 5.13, 5.18], "Nb24": [0.69, 5.01, 11.75], "Nb25": [6.64, 7.96, 3.22], "Nb26": [9.17, 11.28, 8.78], "Nb27": [8.69, 2.43, 3.81], "Nb28": [9.97, 0.53, 5.99], "Nb29": [5.19, 1.92, 3.35], "O30": [2.79, 11.34, 1.15], "O31": [0.78, 3.27, 8.57], "O32": [10.88, 1.05, 7.68], "O33": [3.73, 1.15, 11.25], "O34": [7.71, 8.61, 1.93], "O35": [5.5, 10.5, 0.78], "O36": [5.22, 9.15, 3.36], "O37": [7.05, 2.05, 2.93], "O38": [9.3, 6.78, 8.54], "O39": [10.98, 8.51, 11.62], "O40": [3.54, 8.6, 1.35], "O41": [7.61, 10.67, 9.28], "O42": [3.34, 0.56, 8.66], "O43": [4.88, 2.85, 1.57], "O44": [8.71, 8.02, 10.79], "O45": [10.67, 11.26, 4.52], "O46": [3.74, 8.68, 8.97], "O47": [4.46, 7.05, 11.06], "O48": [5.46, 6.65, 2.04], "O49": [0.68, 8.82, 5.71], "O50": [0.25, 0.19, 0.81], "O51": [9.5, 3.63, 2.65], "O52": [5.95, 8.1, 7.56], "O53": [1.2, 4.05, 4.24], "O54": [2.27, 4.12, 11.06], "O55": [5.87, 1.33, 8.02], "O56": [7.53, 4.72, 1.22], "O57": [9.52, 0.96, 10.0], "O58": [4.6, 4.92, 0.31], "O59": [10.79, 3.33, 11.17], "O60": [5.64, 4.2, 3.63], "O61": [5.65, 6.83, 4.95], "O62": [2.4, 6.55, 4.9], "O63": [10.42, 2.09, 4.99], "O64": [6.57, 4.01, 8.55], "O65": [7.74, 6.12, 3.52], "O66": [3.76, 8.74, 5.72], "O67": [7.66, 5.62, 6.64], "O68": [9.22, 3.83, 8.86], "O69": [1.75, 1.43, 6.16], "O70": [8.4, 0.6, 7.42], "O71": [2.17, 2.29, 0.83], "O72": [9.35, 0.8, 2.59], "O73": [4.86, 10.95, 9.82], "O74": [3.19, 3.01, 7.8], "O75": [5.92, 10.69, 6.22], "O76": [4.64, 3.03, 10.05], "O77": [1.69, 10.52, 7.75], "O78": [6.51, 0.75, 10.94], "O79": [1.98, 6.66, 0.03], "O80": [2.07, 10.57, 10.63], "O81": [9.48, 6.91, 1.29], "O82": [2.92, 5.59, 2.27], "O83": [1.12, 1.07, 3.18], "O84": [2.67, 10.02, 3.59], "O85": [4.35, 5.82, 8.65], "O86": [4.84, 0.18, 3.02], "O87": [6.87, 6.36, 9.53], "O88": [1.31, 7.75, 3.05], "O89": [8.31, 10.37, 0.1], "O90": [0.3, 5.17, 1.65], "O91": [8.21, 0.77, 5.09], "O92": [1.15, 1.26, 10.05], "O93": [5.22, 4.37, 6.32], "O94": [7.29, 8.69, 4.86], "O95": [10.28, 9.82, 2.03], "O96": [6.2, 8.87, 10.42], "O97": [3.42, 2.43, 4.03], "O98": [10.58, 6.01, 3.82], "O99": [10.81, 5.98, 10.52], "O100": [10.35, 9.77, 9.21], "O101": [9.87, 10.46, 6.92], "O102": [5.71, 1.64, 5.25], "O103": [7.9, 3.68, 4.92], "O104": [0.57, 7.92, 8.5], "Sb105": [3.64, 6.84, 0.79]}}, "gap_in_hse06_ev": 4.3, "gap_in_r2scan_ev": 3.21, "levels": [{"charges": "+1/0", "above_valence_edge_in_hse06_ev": 0.74, "below_conduction_edge_in_hse06_ev": 3.56, "above_valence_edge_in_r2scan_ev": 0.13, "notes_on_hse06": ["Here the spin changes on the atoms beside the Sb, and hardly on the Sb itself."]}, {"charges": "0/−1", "above_valence_edge_in_hse06_ev": 4.1, "below_conduction_edge_in_hse06_ev": 0.2, "above_valence_edge_in_r2scan_ev": 3.17}, {"charges": "−1/−2", "above_valence_edge_in_hse06_ev": 2.36, "below_conduction_edge_in_hse06_ev": 1.94, "above_valence_edge_in_r2scan_ev": 1.76}, {"charges": "0/−2", "above_valence_edge_in_hse06_ev": 3.23, "below_conduction_edge_in_hse06_ev": 1.07, "above_valence_edge_in_r2scan_ev": 2.46}], "vertical_levels": [{"from_charge": "+1", "to_charge": "0", "above_valence_edge_in_hse06_ev": 2.64, "below_conduction_edge_in_hse06_ev": 1.66}, {"from_charge": "−1", "to_charge": "0", "above_valence_edge_in_hse06_ev": 1.87, "below_conduction_edge_in_hse06_ev": 2.43}, {"from_charge": "−1", "to_charge": "−2", "above_valence_edge_in_hse06_ev": 3.8, "below_conduction_edge_in_hse06_ev": 0.5}, {"from_charge": "−2", "to_charge": "−1", "above_valence_edge_in_hse06_ev": 1.14, "below_conduction_edge_in_hse06_ev": 3.16}], "u_by_charge_in_hse06_ev": {"−1": -1.74}, "states_in_hse06": [{"charge": "+1", "unpaired_electrons": 1, "carriers": "on or beside the defect", "lowest_of_the_charges_tried_at_fermi_levels": "below 0.74 eV", "formation_energy_in_r2scan_ev": 5.07, "correction_included_in_hse06_ev": 0.04, "bonds_of_the_added_Sb": "O at 1.90, O at 1.91, O at 1.95, O at 1.98, O at 2.02, O at 2.03 Å", "atoms_with_most_spin": [{"atom": "O79", "spin": 0.68, "from_the_added_atom_angstrom": 2.0, "bonds": "Sb at 1.98, Nb at 2.07 Å"}, {"atom": "O54", "spin": 0.33, "from_the_added_atom_angstrom": 3.2, "bonds": "Nb at 1.94, Nb at 1.97 Å"}], "other_minima": [{"uncorrected_energy_over_this_in_hse06_ev": -0.31, "unpaired_electrons": 1, "carriers": "some trapped elsewhere in the film"}, {"uncorrected_energy_over_this_in_hse06_ev": -0.17, "unpaired_electrons": 1, "carriers": "some trapped elsewhere in the film"}], "unpaired_electrons_tried_in_either_method": [1], "starts": {"HSE06": 4, "r²SCAN": 11}, "largest_force_ev_per_angstrom": 0.032, "relaxed_positions_of_atoms_that_moved_over_0.15_angstrom": {"Nb9": [3.9, 10.2, 1.98], "Nb18": [5.98, 4.63, 1.85], "Nb29": [5.2, 1.77, 3.35], "O35": [5.43, 10.44, 0.66], "O36": [5.2, 9.06, 3.16], "O40": [3.39, 8.52, 1.26], "O47": [4.68, 7.09, 11.18], "O54": [2.32, 4.24, 11.15], "O79": [2.21, 6.45, -0.24], "O82": [2.88, 5.74, 2.3], "O102": [5.67, 1.5, 5.21], "Sb105": [3.82, 6.7, 0.88]}}, {"charge": "0", "unpaired_electrons": 0, "lowest_of_the_charges_tried_at_fermi_levels": "above 0.74 eV and below 3.23 eV", "formation_energy_in_r2scan_ev": 5.2, "bonds_of_the_added_Sb": "O at 1.90, O at 1.91, O at 1.91, O at 1.97, O at 2.03, O at 2.03 Å", "unpaired_electrons_tried_in_either_method": [0], "starts": {"HSE06": 1, "r²SCAN": 11}, "largest_force_ev_per_angstrom": 0.027, "relaxed_positions_of_atoms_that_moved_over_0.15_angstrom": {"Nb1": [10.45, 2.69, 9.71], "Nb18": [5.97, 4.66, 1.84], "Nb24": [0.78, 5.17, 11.79], "O31": [0.6, 3.23, 8.54], "O32": [11.03, 0.8, 7.54], "O47": [4.62, 7.11, 11.19], "O59": [10.83, 3.43, 11.3], "O68": [9.13, 3.86, 9.07], "O69": [1.85, 1.61, 6.14], "O74": [3.1, 3.07, 7.94], "O79": [2.13, 6.64, 0.01], "O82": [2.94, 5.74, 2.4], "O104": [0.41, 7.87, 8.38], "Sb105": [3.79, 6.74, 0.93]}}, {"charge": "−1", "unpaired_electrons": 1, "carriers": "on or beside the defect", "formation_energy_in_r2scan_ev": 8.37, "correction_included_in_hse06_ev": 0.0, "bonds_of_the_added_Sb": "O at 1.91, O at 1.94, O at 2.05, O at 2.18, O at 2.21 Å", "atoms_with_most_spin": [{"atom": "Sb105", "spin": 0.34}, {"atom": "O82", "spin": 0.13, "from_the_added_atom_angstrom": 2.2, "bonds": "Nb at 1.89, Sb at 2.18 Å"}, {"atom": "O40", "spin": 0.11, "from_the_added_atom_angstrom": 1.9, "bonds": "Nb at 1.86, Sb at 1.94 Å"}], "unpaired_electrons_tried_in_either_method": [1], "starts": {"HSE06": 2, "r²SCAN": 10}, "largest_force_ev_per_angstrom": 0.017, "relaxed_positions_of_atoms_that_moved_over_0.15_angstrom": {"Nb1": [10.37, 2.7, 9.68], "Nb4": [0.23, 9.3, 7.3], "Nb7": [5.16, 7.44, 9.76], "Nb9": [3.95, 10.47, 2.02], "Nb15": [2.33, 8.45, 4.5], "Nb16": [7.9, 5.37, 8.55], "Nb18": [6.01, 4.72, 1.73], "Nb19": [5.67, 8.67, 6.04], "Nb20": [1.53, 5.68, 3.39], "Nb21": [4.59, 4.2, 8.18], "Nb22": [1.71, 0.71, 11.83], "Nb24": [0.83, 5.21, 11.77], "Nb28": [9.96, 0.39, 5.93], "O30": [2.8, 11.63, 1.24], "O31": [0.43, 3.2, 8.42], "O32": [11.0, 0.67, 7.56], "O35": [5.53, 10.75, 0.71], "O36": [5.18, 9.02, 3.04], "O38": [9.12, 6.73, 8.65], "O40": [3.44, 9.09, 0.88], "O42": [3.19, 0.57, 8.66], "O46": [3.62, 8.64, 9.22], "O47": [4.4, 6.91, 11.29], "O48": [5.7, 6.53, 2.11], "O49": [0.82, 8.85, 5.53], "O50": [0.26, 0.34, 0.82], "O51": [9.58, 3.75, 2.93], "O54": [2.39, 4.29, 11.12], "O56": [7.74, 4.72, 1.37], "O58": [5.1, 4.62, 0.09], "O59": [10.84, 3.48, 11.22], "O64": [6.36, 4.01, 8.5], "O65": [7.95, 6.2, 3.66], "O67": [7.54, 5.57, 6.73], "O68": [9.0, 3.87, 9.12], "O74": [2.96, 3.1, 7.85], "O76": [4.51, 3.0, 9.91], "O77": [1.74, 10.25, 7.77], "O78": [6.47, 0.78, 10.8], "O79": [1.9, 6.88, 0.07], "O80": [2.04, 10.74, 10.67], "O82": [2.92, 5.3, 2.16], "O85": [4.21, 5.86, 8.69], "O86": [4.99, 0.18, 3.06], "O87": [6.69, 6.29, 9.67], "O88": [1.95, 7.64, 2.75], "O92": [1.12, 1.44, 10.07], "O93": [5.06, 4.43, 6.28], "O96": [6.07, 8.88, 10.52], "O98": [10.8, 6.2, 3.73], "O99": [10.92, 6.07, 10.45], "O101": [9.79, 10.27, 6.84], "O103": [7.84, 3.63, 5.05], "O104": [0.29, 7.77, 8.23], "Sb105": [3.43, 7.17, 1.17]}}, {"charge": "−2", "unpaired_electrons": 0, "carriers": "on or beside the defect", "lowest_of_the_charges_tried_at_fermi_levels": "above 3.23 eV", "formation_energy_in_r2scan_ev": 10.12, "correction_included_in_hse06_ev": 0.06, "bonds_of_the_added_Sb": "O at 1.95, O at 1.96, O at 2.00 Å", "unpaired_electrons_tried_in_either_method": [0, 2], "starts": {"HSE06": 1, "r²SCAN": 28}, "largest_force_ev_per_angstrom": 0.027, "relaxed_positions_of_atoms_that_moved_over_0.15_angstrom": {"Nb1": [10.42, 2.69, 9.66], "Nb2": [3.77, 3.24, -0.07], "Nb4": [0.27, 9.29, 7.35], "Nb7": [5.24, 7.5, 9.62], "Nb9": [3.9, 10.42, 1.98], "Nb15": [2.27, 8.34, 4.49], "Nb16": [7.97, 5.38, 8.51], "Nb18": [6.08, 4.68, 1.71], "Nb20": [1.56, 5.63, 3.39], "Nb21": [4.66, 4.2, 8.14], "Nb22": [1.72, 0.71, 11.83], "Nb24": [0.82, 5.21, 11.82], "Nb28": [9.96, 0.37, 5.94], "O30": [2.78, 11.65, 1.24], "O31": [0.5, 3.23, 8.41], "O32": [10.97, 0.71, 7.57], "O34": [7.86, 8.69, 2.08], "O35": [5.55, 10.74, 0.71], "O36": [5.19, 8.97, 2.91], "O38": [9.17, 6.76, 8.62], "O40": [3.42, 9.15, 0.74], "O48": [5.92, 6.49, 2.09], "O49": [0.82, 8.77, 5.59], "O50": [0.25, 0.36, 0.8], "O51": [9.58, 3.67, 2.93], "O53": [1.18, 3.98, 4.42], "O54": [2.38, 4.3, 11.12], "O56": [7.79, 4.62, 1.31], "O58": [5.05, 4.68, 0.13], "O63": [10.35, 2.0, 5.1], "O65": [7.95, 6.14, 3.71], "O68": [9.07, 3.87, 9.07], "O71": [2.18, 2.44, 0.78], "O74": [3.02, 3.1, 7.82], "O76": [4.55, 3.04, 9.92], "O77": [1.73, 10.32, 7.75], "O79": [1.88, 6.84, 0.12], "O80": [2.06, 10.75, 10.64], "O82": [2.8, 5.01, 2.3], "O84": [2.77, 9.9, 3.44], "O87": [6.75, 6.32, 9.61], "O88": [1.68, 7.57, 2.86], "O92": [1.14, 1.44, 10.04], "O94": [7.18, 8.82, 4.87], "O95": [10.35, 9.9, 1.93], "O101": [9.83, 10.26, 6.85], "O103": [7.85, 3.59, 5.06], "O104": [0.39, 7.79, 8.33], "Sb105": [3.58, 7.21, 1.01]}}], "notes_on_the_results": {"warnings": ["A later check found that this learned potential's quench tends to leave Nb₂O₅ too open. We haven't tested how that affects the defects."]}}